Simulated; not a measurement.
{"material": "amorphous Y₀.₆Zr₀.₄O₁.₇ on GaN", "family": "amorphous insulators on GaN and silicon carbide", "design": {"channel": "GaN", "host": "Y", "guest": "Zr", "share": 0.4, "nitrogen": 0}, "what": "one cell of amorphous Y₀.₆Zr₀.₄O₁.₇", "formula": "Y22Zr15O63", "method": "Quenched from the melt with the learned potential PET-MAD, which also gave the vibrations, and relaxed with its cell in r²SCAN (our DFT code). The gap with vibrations is from one snapshot, so its difference from the gap at rest is noisy. A gap is at Γ. It passes over one filled level for every 20 anions, and up to as many empty ones that are spread over fewer than ten atoms. The optical permittivity is from r²SCAN in VASP.", "check_against_measurements": {"summary": "Barriers for holes were compared with 18 photoemission values from three groups, mostly of simple oxides on GaN. A change of insulator within one group's values was 0.63 eV off, against 1.03 eV for predicting no change, but among the metal oxides alone it was hardly better than predicting no change. Barriers for electrons failed the same check (1.6 eV off, no better than no change), and oxynitrides, the interface's own dipole and the other properties are unchecked.", "properties": {"barrier for holes": {"bar": "missed, with an error in a change of 0.63 eV, where 0.5 was allowed and predicting no change gives 1.03", "least_change_taken_as_resolved": "0.65 eV"}}, "failed": {"barrier for electrons": "an error in a change of 1.63 eV, against a bar of 0.50 and 1.60 for predicting no change"}}, "known_limit": "Against 12 measured cases on GaN and SiC, ten of this method's conduction edges were within about 0.8 eV, as often high as low. MgO's was about 3 eV too low, and that of an oxide of Al and Ti 1.5 eV too high. So a change in the barrier for electrons between insulators was no better than predicting none.", "caveats": ["By our own rule, a cell is partly crystallised if its cations' strongest Bragg peak is over half a perfect crystal's. Glassy ones have 0.15 to 0.4 of it, and some lie between.", "The hybrid's gaps of these glasses can miss those of real films by about 2 eV either way. Silica's is 9.9 eV against a measured 8.9 (Afanas'ev and Stesmans, 2000), and MgO's barriers on GaN are 2.3 eV for holes and 0.1 for electrons, against a measured 1.2 and 2.8 (Supardan and colleagues, 2019)."], "quench_ps": 14.1, "partly_crystallised": false, "density_g_cm3": 5.184, "optical_permittivity_zz": 4.042, "gap_ev": {"r2scan": 4.305, "hse06": 5.349, "dielectric_dependent_pbe0": 6.084, "dielectric_dependent_pbe0_with_vibrations": 5.942}, "cations": {"Y": {"anions_around": 6.591, "median_bond_angstrom": 2.305}, "Zr": {"anions_around": 6.4, "median_bond_angstrom": 2.129}}, "largest_force_left_ev_angstrom": 0.023, "structure_from_learned_potential": {"lattice_angstrom": [[11.186, 0.0, 0.0], [0.0, 11.186, 0.0], [0.0, 0.0, 11.186]], "sites_fractional": [["Y", 0.9748, 0.3171, 0.2797], ["O", 0.6275, 0.744, 0.3055], ["O", 0.0118, 0.501, 0.3833], ["Zr", 0.7486, 0.7685, 0.1648], ["Y", 0.0467, 0.8985, 0.8792], ["Zr", 0.8554, 0.5884, 0.4116], ["Zr", 0.4685, 0.8396, 0.2793], ["Y", 0.7429, 0.9966, 0.7731], ["O", 0.0916, 0.7515, 0.0185], ["O", 0.4172, 0.1346, 0.0585], ["O", 0.6225, 0.2396, 0.4214], ["Y", 0.0142, 0.1147, 0.5703], ["O", 0.6327, 0.1823, 0.1729], ["O", 0.8385, 0.7502, 0.4941], ["O", 0.5304, 0.9829, 0.3763], ["Zr", 0.4779, 0.1111, 0.2241], ["Y", 0.304, 0.2998, 0.0481], ["O", 0.1737, 0.687, 0.2391], ["Y", 0.7875, 0.064, 0.0985], ["Zr", 0.2516, 0.635, 0.7674], ["O", 0.0897, 0.2603, 0.6954], ["O", 0.8289, 0.6288, 0.0507], ["O", 0.1307, 0.9877, 0.4659], ["O", 0.6326, 0.8297, 0.8036], ["Zr", 0.3468, 0.5778, 0.2028], ["Y", 0.2176, 0.8871, 0.6163], ["O", 0.8746, 0.0046, 0.4837], ["O", 0.407, 0.2768, 0.8558], ["Zr", 0.6124, 0.3642, 0.2733], ["Y", 0.5072, 0.883, 0.964], ["Y", 0.2611, 0.1703, 0.7587], ["O", 0.463, 0.4381, 0.4532], ["Zr", 0.0863, 0.103, 0.0734], ["O", 0.4353, 0.2992, 0.2373], ["Y", 0.5032, 0.5647, 0.9649], ["Y", 0.5757, 0.2235, 0.9626], ["O", 0.3602, 0.0082, 0.668], ["Y", 0.4732, 0.3968, 0.6589], ["O", 0.3781, 0.7572, 0.1256], ["O", 0.6454, 0.5849, 0.8322], ["Y", 0.974, 0.8747, 0.3726], ["O", 0.6549, 0.0481, 0.5982], ["O", 0.8563, 0.1446, 0.7002], ["O", 0.6648, 0.3258, 0.6705], ["O", 0.1348, 0.7794, 0.7571], ["Zr", 0.549, 0.6064, 0.4313], ["Y", 0.9531, 0.2307, 0.847], ["O", 0.8782, 0.8514, 0.7836], ["O", 0.9527, 0.0576, 0.9556], ["O", 0.9472, 0.1477, 0.185], ["O", 0.3594, 0.1454, 0.3804], ["O", 0.8798, 0.5261, 0.5852], ["Zr", 0.7636, 0.7296, 0.8963], ["O", 0.0847, 0.7567, 0.4997], ["O", 0.5977, 0.5549, 0.6069], ["Zr", 0.318, 0.3335, 0.4105], ["Y", 0.9674, 0.7069, 0.6595], ["O", 0.2511, 0.461, 0.2942], ["O", 0.1134, 0.02, 0.7234], ["O", 0.0939, 0.9564, 0.2213], ["O", 0.4021, 0.5303, 0.7792], ["O", 0.8631, 0.6235, 0.7964], ["O", 0.7975, 0.9171, 0.2628], ["O", 0.3908, 0.7462, 0.8638], ["O", 0.8565, 0.3962, 0.8306], ["O", 0.5545, 0.936, 0.1499], ["Y", 0.4711, 0.0901, 0.5372], ["O", 0.6258, 0.0414, 0.9188], ["Y", 0.2044, 0.6184, 0.4385], ["Y", 0.7025, 0.8991, 0.4506], ["O", 0.1065, 0.5555, 0.699], ["Y", 0.0516, 0.4067, 0.5768], ["O", 0.3268, 0.5003, 0.0415], ["Y", 0.8041, 0.4164, 0.0335], ["O", 0.5165, 0.5315, 0.2376], ["O", 0.613, 0.724, 0.0285], ["O", 0.1493, 0.2199, 0.9433], ["Zr", 0.209, 0.8377, 0.1287], ["O", 0.3245, 0.9575, 0.2484], ["O", 0.8974, 0.6985, 0.2654], ["Zr", 0.1988, 0.0807, 0.3294], ["O", 0.3161, 0.7011, 0.6159], ["O", 0.7871, 0.3678, 0.227], ["O", 0.8999, 0.2754, 0.4886], ["O", 0.366, 0.2491, 0.5934], ["O", 0.1332, 0.2343, 0.4201], ["O", 0.5575, 0.7729, 0.5218], ["O", 0.6027, 0.4089, 0.0364], ["Y", 0.5151, 0.7099, 0.7016], ["O", 0.2348, 0.4468, 0.5272], ["O", 0.3848, 0.6867, 0.3635], ["Y", 0.0171, 0.6087, 0.1339], ["O", 0.7997, 0.8702, 0.0214], ["O", 0.1938, 0.9694, 0.0018], ["O", 0.783, 0.2267, 0.9762], ["Zr", 0.7581, 0.491, 0.7198], ["O", 0.6984, 0.5107, 0.3848], ["O", 0.1919, 0.2009, 0.1871], ["Zr", 0.7448, 0.212, 0.5527], ["O", 0.9956, 0.4209, 0.1103]]}, "structure_after_r2scan": {"lattice_angstrom": [[11.24, -0.022, -0.297], [-0.022, 11.385, 0.291], [-0.297, 0.291, 10.86]], "sites_fractional": [["Y", 0.9715, 0.3134, 0.2785], ["O", 0.6278, 0.7357, 0.2961], ["O", 0.9937, 0.501, 0.3643], ["Zr", 0.7484, 0.7733, 0.1639], ["Y", 0.0465, 0.8958, 0.8864], ["Zr", 0.8506, 0.592, 0.4091], ["Zr", 0.4648, 0.837, 0.3015], ["Y", 0.752, 0.9975, 0.7906], ["O", 0.0751, 0.7576, 0.0421], ["O", 0.41, 0.1515, 0.0538], ["O", 0.6222, 0.2366, 0.412], ["Y", 0.0132, 0.1167, 0.5742], ["O", 0.6364, 0.1745, 0.1665], ["O", 0.8361, 0.7489, 0.4985], ["O", 0.5355, 0.9869, 0.3814], ["Zr", 0.4871, 0.1113, 0.2248], ["Y", 0.2967, 0.3123, 0.0669], ["O", 0.1761, 0.6719, 0.2546], ["Y", 0.7925, 0.0688, 0.0984], ["Zr", 0.2644, 0.6283, 0.8], ["O", 0.0941, 0.2618, 0.6938], ["O", 0.8233, 0.6298, 0.0581], ["O", 0.1233, 0.9891, 0.4826], ["O", 0.6347, 0.8296, 0.7915], ["Zr", 0.3306, 0.583, 0.1903], ["Y", 0.2205, 0.8899, 0.6379], ["O", 0.8748, 0.0047, 0.4866], ["O", 0.4182, 0.2863, 0.8318], ["Zr", 0.6131, 0.3664, 0.2534], ["Y", 0.5032, 0.882, 0.9609], ["Y", 0.2663, 0.1729, 0.7633], ["O", 0.4627, 0.4363, 0.4422], ["Zr", 0.09, 0.1001, 0.0748], ["O", 0.4394, 0.2952, 0.2339], ["Y", 0.5128, 0.5662, 0.9779], ["Y", 0.5709, 0.2211, 0.9562], ["O", 0.3635, 0.0136, 0.6833], ["Y", 0.4734, 0.3945, 0.6581], ["O", 0.3647, 0.7647, 0.1305], ["O", 0.6541, 0.5744, 0.8427], ["Y", 0.9693, 0.8796, 0.3799], ["O", 0.6611, 0.0527, 0.604], ["O", 0.8606, 0.144, 0.7026], ["O", 0.6676, 0.3315, 0.6648], ["O", 0.1405, 0.7695, 0.7799], ["Zr", 0.5525, 0.5968, 0.4177], ["Y", 0.9562, 0.2357, 0.8472], ["O", 0.8814, 0.8469, 0.7835], ["O", 0.9502, 0.0559, 0.953], ["O", 0.9532, 0.1503, 0.1807], ["O", 0.3625, 0.1386, 0.3787], ["O", 0.8903, 0.5253, 0.585], ["Zr", 0.7649, 0.7279, 0.8927], ["O", 0.0849, 0.762, 0.5063], ["O", 0.604, 0.5608, 0.6002], ["Zr", 0.3194, 0.3282, 0.3941], ["Y", 0.9782, 0.7013, 0.6655], ["O", 0.2517, 0.4286, 0.2349], ["O", 0.1189, 0.02, 0.7369], ["O", 0.0874, 0.9605, 0.229], ["O", 0.413, 0.5369, 0.7673], ["O", 0.8632, 0.623, 0.7964], ["O", 0.7885, 0.9213, 0.2627], ["O", 0.4011, 0.7429, 0.8625], ["O", 0.8648, 0.3984, 0.8259], ["O", 0.5201, 0.9411, 0.1537], ["Y", 0.4747, 0.0907, 0.5461], ["O", 0.6165, 0.0415, 0.9166], ["Y", 0.2206, 0.6375, 0.4678], ["Y", 0.7071, 0.9048, 0.4594], ["O", 0.1324, 0.5583, 0.6828], ["Y", 0.059, 0.4089, 0.5666], ["O", 0.3105, 0.5348, 0.0026], ["Y", 0.8036, 0.4167, 0.0229], ["O", 0.5033, 0.533, 0.2063], ["O", 0.6125, 0.7288, 0.0277], ["O", 0.1513, 0.2228, 0.9456], ["Zr", 0.2003, 0.8366, 0.1521], ["O", 0.3032, 0.9179, 0.3074], ["O", 0.9007, 0.7114, 0.27], ["Zr", 0.1997, 0.0729, 0.3432], ["O", 0.3185, 0.7176, 0.6262], ["O", 0.7864, 0.3578, 0.2193], ["O", 0.9004, 0.2774, 0.4869], ["O", 0.3672, 0.25, 0.5837], ["O", 0.1336, 0.2282, 0.4186], ["O", 0.542, 0.7746, 0.4974], ["O", 0.6012, 0.399, 0.047], ["Y", 0.5123, 0.7093, 0.6912], ["O", 0.231, 0.4475, 0.4907], ["O", 0.3874, 0.6655, 0.3597], ["Y", 0.0113, 0.6016, 0.1535], ["O", 0.7913, 0.8769, 0.0119], ["O", 0.1941, 0.9666, 0.0151], ["O", 0.7796, 0.2288, 0.9668], ["Zr", 0.7604, 0.4964, 0.7144], ["O", 0.6995, 0.5054, 0.3692], ["O", 0.201, 0.1884, 0.1908], ["Zr", 0.7448, 0.2182, 0.5533], ["O", 0.9891, 0.4213, 0.1029]]}, "run_times": ["r²SCAN and HSE06 on the channel's crystal in our DFT code (4 atoms): 11 s on 16 vCPUs (Intel Xeon).", "melt, quench and vibrations of the glass with PET-MAD, 6 runs (100 atoms): 1,414 to 1,990 s each on 4 vCPUs (AMD EPYC).", "r²SCAN relaxation of the glass in our DFT code, 6 runs (100 atoms): 198 to 527 s each on 16 vCPUs (AMD EPYC, Intel Xeon).", "levels of the glass in our DFT code, once with HSE06 and twice with dielectric-dependent PBE0, 6 runs (100 atoms): 188 to 588 s each on 16 vCPUs (AMD EPYC, Intel Xeon).", "melt and quench of the insulator on the channel with PET-MAD, 10 runs (285 atoms): 1,338 to 1,732 s each on 16 vCPUs (AMD EPYC, Intel Xeon).", "r²SCAN relaxation of the stack in our DFT code, 10 runs (375 atoms): 435 to 827 s each on 16 vCPUs (AMD EPYC, Intel Xeon)."]}